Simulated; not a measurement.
{"what": "Modifying a surface, as before an etch: added Cl, on a monolayer of MoS₂", "coverage": "2 Cl atoms in the cell, which is 1.4 per nm², or 1/8 for each (1×1) cell of the unreconstructed face", "series": "The coverage changes, through 2, 4, 8, 12 and 16 in the cell.", "method": "Plane-wave PAW DFT in our DFT code, with a smooth cutoff centred on 570 eV, a Γ-centred 3×3 mesh, a dipole correction, and Gaussian smearing of 0.02 eV, extrapolated to zero. Slabs and gases were relaxed in r²SCAN+rVV10. RPBE, rev-vdW-DF2 and HSE06 are single points on the r²SCAN+rVV10 structures and lattice, and of those only rev-vdW-DF2 has dispersion. The cell keeps the untreated lattice, so a modified layer can be strained. Energies have no zero-point, thermal or spin–orbit terms, and none is a barrier. Each slab's energy had a search for lower electronic states, spin-polarised ones included (a lighter one in HSE06). Each gas is the lowest of a few shapes, in each functional's own lowest spin, which needn't be the measured ground state.", "starting_surface": "Mo₁₆S₃₂, over 139.5 Å². The sheet has the bulk crystal's lattice, and its lowest plane of atoms is held.", "search": "Basin hopping with short anneals, on the learned potentials PET-MAD-XS and PET-MAD-S (1.6), which have no spin, tried 6,521 structures, with the added atoms on the surface, in its bonds and beneath it. The lowest structures with other added elements were also tried here, first on a learned potential. The surface's own atoms could move, but none was added or lost. A structure didn't count if a molecule had come off, if two like added atoms had bonded, if one lay among the held atoms, or if it stood over 6 Å above the starting top. DFT calculated 6 of them and relaxed 6, with PET-MAD-S choosing the optimiser's steps. The lowest in this cell needn't be the real surface's form, nor one that it can reach.", "known_errors": "This surface's values haven't been checked against measurements. On elemental metals, r²SCAN+rVV10 overbound 14 measured adatoms by a mean 12% of their bonds (0.41 eV), and RPBE erred by 5%. Against nine measured enthalpies of reactions among main-group gases, the bare electronic energies were off by a mean 2% (0.16 eV) in r²SCAN+rVV10, 8% in RPBE, 5% in rev-vdW-DF2 and 2% in HSE06. Against four of tungsten's fluorides, which also lack spin–orbit coupling, r²SCAN+rVV10 overbound by a mean 7% (0.9 eV). Removal energies haven't been checked against measurements, and aren't etch rates. They can jump by several eV between coverages, with how well the hole heals. Of about 1,600 whose remaining atoms another calculation also reached, a fifth were over 10% lower with the rest in its lowest known form. RPBE's removal energies can be far below the others'. In one test each on Si, TiN and HfO₂, relaxing the slabs in RPBE at its own volume raised them by 1, 5 and 19% (up to 0.65 eV), which closed under a fifth of that difference. A second search, twice as hard and from another seed, ended over 0.05 eV a cell above or below the first in 3 of 78 plain overlayers, and in 33 of 76 rebuilt layers. Those 33 differed by a median 3% of the mean reaction energy (0.04 eV), and four by over 10%. On the same structures and one k-point, VASP differed from our DFT code by a mean 0.7% in both 173 reaction energies (0.01 eV) and 100 removal energies (0.03 eV).", "lowest_structure_in_r²SCAN+rVV10": "The added atoms lie on the surface, and break none of its back bonds. At least one group is held only by a long bond or hydrogen bond, which the counts of bonds, here and in the removals, can leave out.", "reaction_energies_eV (negative is downhill)": [{"reaction": "1/2 Cl₂(g) → Cl(surface)", "mean_from_the_starting_surface": {"r²SCAN+rVV10": 0.46, "RPBE": 0.72, "rev-vdW-DF2": 0.4, "HSE06": 0.79}, "methods_on_its_sign": "they agree"}, {"reaction": "Cl(g) → Cl(surface)", "mean_from_the_starting_surface": {"r²SCAN+rVV10": -0.85, "RPBE": -0.57, "rev-vdW-DF2": -1.01, "HSE06": -0.51}, "methods_on_its_sign": "they agree"}, {"reaction": "HCl(g) → Cl(surface) + 1/2 H₂(g)", "mean_from_the_starting_surface": {"r²SCAN+rVV10": 1.42, "RPBE": 1.63, "rev-vdW-DF2": 1.26, "HSE06": 1.77}, "methods_on_its_sign": "they agree"}], "taking_off_an_atom": {"about": "The energy to take one atom of the surface into the gas, alone or with ligands from within 5 Å. PET-MAD-S ranked up to 12 unlike atoms that have enough within that reach, mostly with only their own and the nearest others, and DFT relaxed what the easiest of those left behind. That had no further search, so each value is an upper bound on its reaction's energy in this cell. A lone atom was taken from a modified site. Bonds and moves are net changes, since a like atom can drop into the hole. Only these products were tried.", "from_this_surface": [{"leaves_as": "SCl₂(g)", "its_unpaired_electrons_in_r²SCAN+rVV10": 0, "energy_eV": {"r²SCAN+rVV10": 1.92, "RPBE": 0.62, "rev-vdW-DF2": 1.93, "HSE06": 1.17}, "methods_on_the_sign": "they agree", "bonds_cut": {"Mo–S": 3}, "its_ligands": "It had none of its 2 ligands, and took 2 from other atoms.", "atoms_tried": 2, "largest_move_of_the_rest_Å": 0.08}], "from_the_starting_surface": [{"leaves_as": "S(g)", "its_unpaired_electrons_in_r²SCAN+rVV10": 2, "energy_eV": {"r²SCAN+rVV10": 6.11, "RPBE": 5.17, "rev-vdW-DF2": 6.06, "HSE06": 5.93}, "methods_on_the_sign": "they agree", "bonds_cut": {"Mo–S": 3}, "atoms_tried": 1, "largest_move_of_the_rest_Å": 0.07}]}, "the_modified_layer": {"about": "All in r²SCAN+rVV10, as means over each group. For the surface's own atoms, two numbers are the values before and after the modification. Bonds are judged by distance. A back bond joins two of the starting surface's atoms, other than H and terminal groups, and counts as broken once it's 25% longer or another atom has gone into it. ICOHP (more negative for a stronger covalent bond, and not a bond energy) and the bond order ICOBI come from our DFT code's own, still provisional projection, and compare only between bonds of the same elements. Bader's charges are left out where their basins are in doubt. Löwdin's depend on the projection, and show only trends.", "added_atoms": [{"atoms": "2 Cl, held only by a long bond, beyond our usual limit", "Bader_charge_e": -0.3, "Löwdin_charge_e": -0.27}], "lowest_and_highest_added_atom_over_the_starting_top_Å": [2.26, 2.26], "mean_distance_to_the_nearest_like_added_atom_Å": {"Cl": 4.3}, "broken_back_bonds_in_the_cell": 0, "the_cell's_net_and_summed_absolute_moments_μB": {"after": [0.0, 1.4]}}, "levels_eV": {"about": "The edges are the highest filled and lowest empty levels on the mesh, from the vacuum over the top face.", "edges": {"r²SCAN+rVV10": {"before": {"whole_slab": [-6.16, -4.4]}, "after": {"whole_slab": [-6.56, -5.76]}}, "HSE06": {"before": {"whole_slab": [-6.38, -4.23]}, "after": {"whole_slab": [-6.87, -5.45]}}}, "rise_of_the_vacuum_level_over_the_held_atoms'_potential": {"r²SCAN+rVV10": 0.69, "RPBE": 0.74, "rev-vdW-DF2": 0.7, "HSE06": 0.69}}, "other_structures": {"others_that_r²SCAN+rVV10_relaxed_to_within_0.01_to_0.2_eV_a_cell": 1}, "structure": {"about": "Relaxed in r²SCAN+rVV10, in Cartesian Å, and without its 0 deepest atoms.", "cell": [[12.693, 0.0, 0.0], [-6.346, 10.992, 0.0], [0.0, 0.0, 23.0]], "added": ["Cl 4.24 6.07 7.38", "Cl 6.39 9.79 7.38"], "others": ["S 3.17 9.16 5.13", "S 6.35 3.66 5.12", "S 9.52 3.66 5.12", "S -3.17 9.16 5.12", "S -1.58 6.41 5.12", "S 1.58 6.41 5.12", "S 7.93 0.92 5.12", "S 0.00 9.16 5.12", "S 0.00 3.66 5.12", "S 11.10 0.92 5.12", "S 4.76 0.92 5.12", "S 7.95 6.41 5.12", "S 3.17 3.66 5.12", "S 1.59 0.93 5.12", "S 4.75 6.40 5.09", "S 6.35 9.18 5.09", "Mo 4.75 4.58 3.57", "Mo 3.17 7.33 3.57", "Mo 6.35 7.33 3.57", "Mo 4.76 10.08 3.57", "Mo 7.94 4.58 3.57", "Mo -3.17 7.33 3.57", "Mo -4.76 10.09 3.57", "Mo 1.59 10.08 3.57", "Mo 6.35 1.83 3.56", "Mo -1.59 4.58 3.56", "Mo -1.59 10.08 3.56", "Mo 1.59 4.58 3.56", "Mo 0.00 7.33 3.56", "Mo 9.52 1.84 3.56", "Mo 0.00 1.83 3.56", "Mo 3.17 1.83 3.56", "S 7.93 6.41 2.01", "S 7.93 0.92 2.01", "S 6.35 3.67 2.01", "S 4.76 6.41 2.01", "S 9.52 3.67 2.01", "S -1.59 6.41 2.01", "S 0.00 9.16 2.01", "S 3.17 9.16 2.01", "S 1.59 6.41 2.01", "S -3.17 9.16 2.01", "S 6.35 9.16 2.01", "S 3.17 3.67 2.01", "S 4.76 0.92 2.01", "S 11.10 0.92 2.01", "S 0.00 3.67 2.01", "S 1.59 0.92 2.00"]}, "run_times": ["r²SCAN+rVV10 relaxation of the starting surface in our DFT code, with other functionals' single points (48 atoms): 445 s on 16 vCPUs (AMD EPYC).", "r²SCAN+rVV10 relaxations of a gas in our DFT code, with other functionals' single points, 6 runs (1 to 3 atoms): 29 to 640 s each on 8 vCPUs (AMD EPYC).", "relaxations with the treatment undone, on the learned potential PET-MAD-S (1.6): 28 s on 16 vCPUs (AMD EPYC 9755).", "r²SCAN+rVV10 relaxations of the surfaces that products leave behind, in our DFT code, with other functionals' single points, 2 runs (47 atoms): 593 to 778 s each on 16 vCPUs (AMD EPYC).", "HSE06 single points in our DFT code, from r²SCAN+rVV10's states, 2 runs (47 atoms): 60 to 62 s each on one H100.", "basin hopping on the learned potentials PET-MAD-XS and PET-MAD-S (1.6), 2 runs (50 atoms): 518 to 633 s each on 16 vCPUs (AMD EPYC).", "r²SCAN+rVV10 relaxations of a coverage's candidates in our DFT code, with other functionals' single points, 2 runs (50 atoms): 1,481 to 2,588 s each on 16 vCPUs (AMD EPYC).", "relaxations with a learned potential, and not DFT (50 atoms): 1 s on one shared H100."]}